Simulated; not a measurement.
{"formula": "TeO2", "space_group": "P4_12_12", "property": "a dopant's or impurity's charge states, levels and formation energy", "of": {"defect": "interstitial H"}, "series": ["Guests between the atoms in TeO2 (P4_12_12)", "H between the atoms in different crystals"], "results": {"r²SCAN": {"method": {"name": "r²SCAN supercell at one k-point, searched from several starting structures in PBEsol, with more supplied afterwards, corrected for its size, and set against HSE06's band edges, with the energies of the states that are stable or nearly so from a larger supercell of 96 atoms", "program": "VASP 6.6.1 for the supercells and the alignment of the band edges, and our DFT code for the host's permittivities, gap in HSE06 and competing phases, with our own scripts for the search, the relaxations and the size correction", "known_error": "As it's run here, this method wasn't tested against measurement for this sort of defect. Formation energies were checked only for 8 interstitial 3d metals in Si, and were 0.43 eV (16%) from measured ones on average, and mostly too low.", "formation_energies": "They are VASP's, all lowered by 0.05 eV, which is our DFT code's difference from it on single points at a charge of +1, each with its own elements. That is because VASP's PAW files here are lighter."}, "values": {"host_band_gap_in_HSE06_eV": 4.17, "stable_charges": [1, -1], "further_charges_may_be_stable": true, "transition_levels": [{"charges": "+1/-1", "above_valence_band_eV": 3.0, "below_conduction_band_eV": 1.16}], "formation_energy_with_fermi_level_at_valence_band_top_eV": {"+1": -1.57, "-1": 4.44}, "formation_energy_with_fermi_level_in_mid_gap_eV": 0.51, "growth_for_these_energies": {"favours_the_defect": "most", "chemical_potentials_from_elements_at_0_K_eV": {"H": -0.77}, "in_equilibrium_with": ["elemental Te", "solid H₂O from the Materials Project"]}}, "bader_charges": {"method": "Bader's partition of r²SCAN's density in our DFT code, on VASP's structures and spins, in units of e. They are usually much smaller than formal charges.", "by_the_cell's_charge": {"+1": {"guest": 0.59, "nearest_neighbours": [{"element": "O", "count": 1, "mean_charge": -1.19, "in_the_perfect_crystal": -1.24}]}, "−1": {"guest": 0.5, "nearest_neighbours": [{"element": "O", "count": 1, "mean_charge": -1.23, "in_the_perfect_crystal": -1.24}]}, "−3": {"guest": -0.31, "nearest_neighbours": [{"element": "Te", "count": 1, "mean_charge": 1.92, "in_the_perfect_crystal": 2.47}]}}}, "second_code": {"method": "Our DFT code repeated the stable states in r²SCAN as single points on VASP's structures and spins, with its own PAW files and its own energies of the elements. It then searched each for a lower electronic state, with the spin free and the atoms held. The structures, the band edges, any change in a larger supercell and any hydrogen-like estimate are taken from the first calculation, so those aren't checked.", "levels_above_valence_band": {"(+1/−1)": {"VASP_eV": 3.0, "dft_eV": 3.03, "difference_as_percent_of_the_gap": 0.6}}, "formation_energy_from_the_elements_in_mid_gap": {"VASP_eV": -0.21, "dft_eV": -0.26, "difference_as_percent": -24.2}, "search_by_charge": {"+1": "It found no state more than 0.05 eV lower.", "−1": "It found no state more than 0.05 eV lower.", "−3": "It found no state more than 0.05 eV lower."}}}, "HSE06": {"method": {"name": "HSE06 supercell at one k-point, with the atoms relaxed from where r²SCAN left them after a search in PBEsol, and from the structures that were supplied afterwards, and corrected for its size, with r²SCAN's changes of energy in a larger supercell of 96 atoms", "program": "Our DFT code, after the semilocal runs in VASP 6.6.1, with our own scripts for the search, the relaxations and the size correction", "known_error": "As it's run here, this method wasn't tested against measurement for this sort of defect."}, "values": {"host_band_gap_eV": 4.2, "stable_charges": [1, -1], "further_charges_may_be_stable": true, "transition_levels": [{"charges": "+1/-1", "above_valence_band_eV": 2.94, "below_conduction_band_eV": 1.26}]}}, "DD-RSH-CAM": {"method": {"name": "DD-RSH-CAM supercell at one k-point, with the atoms relaxed from where r²SCAN left them after a search in PBEsol, and from the structures that were supplied afterwards, and corrected for its size, with r²SCAN's changes of energy in a larger supercell of 96 atoms", "program": "Our DFT code, after the semilocal runs in VASP 6.6.1, with our own scripts for the search, the relaxations and the size correction", "known_error": "As it's run here, this method wasn't tested against measurement for this sort of defect."}, "values": {"host_band_gap_eV": 4.97, "stable_charges": [1, -1], "further_charges_may_be_stable": true, "transition_levels": [{"charges": "+1/-1", "above_valence_band_eV": 3.38, "below_conduction_band_eV": 1.59}]}}}, "agreement": "The functionals r²SCAN, HSE06 and DD-RSH-CAM agree that this defect can turn positive (a donor level) or negative (an acceptor level), and that it is stable at a charge of +1 and −1. A level counts here however deep it is, and needn't dope the crystal. Further charges may be stable in each. The one level that can be compared is (+1/−1): r²SCAN, HSE06 and DD-RSH-CAM put it 72%, 70% and 68% of the way up their gaps, and differ by 4% of the gap. These results aren't independent: they share the structures that were supplied, the hybrids otherwise start from r²SCAN's structures and spins, or from each other's, and try no other charge, and r²SCAN takes HSE06's band edges.", "formation_energy_from_the_elements_in_mid_gap": {"about": "The guest comes from its element at 0 K, and any atom that it replaces returns to its own, so no compound limits their chemical potentials. The Fermi level is in the middle of HSE06's gap, and each method has its own lowest charge there. The elements have r²SCAN's structures and magnetic orders in each method, but for weak moments and moves worth under 0.05 eV, and any change that r²SCAN found in a larger supercell is added in each. Unless it's noted otherwise, the r²SCAN and rev-vdW-DF2 values are VASP's, shifted by our DFT code's difference from it on single points in r²SCAN. The HSE06 value comes from the same code and supercells as its levels, with no dispersion forces. The rev-vdW-DF2 value comes from single points in VASP on r²SCAN's structures and spins, at each charge within 0.5 eV of the lowest in r²SCAN. HSE06's and rev-vdW-DF2's formation energies haven't been checked against measurements.", "r²SCAN": {"program": "VASP, shifted towards our DFT code", "charge": 1, "energy_eV": -0.26}, "HSE06": {"program": "our DFT code", "charge": 1, "energy_eV": -0.21, "by_charge_with_fermi_level_at_valence_band_top_eV": {"+1": -2.3, "−1": 3.57}}, "rev-vdW-DF2": {"program": "VASP, shifted towards our DFT code", "charge": 1, "energy_eV": -0.27}, "agreement": {"on_the_sign": "they agree", "spread_eV": 0.06, "spread_as_percent_of_the_mean_size": 24}}, "explaining_quantities": {"about": "These are for the first supercell, and the charges that came out stable, except those whose energy is only an estimate. Each functional relaxes from the last one's structure, and stops once it's predicted to gain under 8 meV more (16 in r²SCAN, after its first step), so distances may be a few hundredths of an Å off its own minimum, or still the last one's. One k-point can split bonds that should be equal, by as much as 6% for a soft centre in a narrow gap, and so a splitting of that size doesn't show a real distortion. A guest's move off its site may be false too. Orbitals are Kohn–Sham ones at the supercell's one k-point, which misses the band edges, and count from that functional's own valence-band top with no correction for the cell's charge, so they aren't transition levels. The nearest atoms needn't all be bonded.", "host_band_edges_on_r²SCAN's_structure_with_the_mean_potentials_aligned": {"r²SCAN": {"valence_band_top_eV": 0.0, "conduction_band_bottom_eV": 3.41}, "HSE06": {"valence_band_top_eV": -0.56, "conduction_band_bottom_eV": 3.61}}, "host_static_permittivity_in_r²SCAN_principal_values": [19.5, 19.5, 24.2], "r²SCAN": {"moments_and_shares": "within VASP's atomic spheres", "by_charge": {"+1": {"nearest_atoms_Å": {"O": [0.97, 2.19, 2.53], "Te": [2.44]}, "largest_move_of_a_host_atom_Å": 0.25, "the_cell's_moment_μB": 0, "highest_filled_orbital": {"eV": -0.09, "percent_on_the_guest": 0}, "lowest_empty_orbital": {"eV": 3.55, "percent_on_the_guest": 0}}, "-1": {"nearest_atoms_Å": {"O": [1.01, 2.61], "Te": [2.1, 2.47]}, "largest_move_of_a_host_atom_Å": 1.07, "the_cell's_moment_μB": 0, "highest_filled_orbital": {"eV": 1.46, "percent_on_the_guest": 2}, "lowest_empty_orbital": {"eV": 3.55, "percent_on_the_guest": 0}}, "-3": {"is_settled": false, "nearest_atoms_Å": {"Te": [1.7], "O": [2.36, 2.53, 2.56]}, "largest_move_of_a_host_atom_Å": 1.82, "the_cell's_moment_μB": 0, "highest_filled_orbital": {"eV": 1.05, "percent_on_the_guest": 2}, "lowest_empty_orbital": {"eV": 3.52, "percent_on_the_guest": 0}}}}, "HSE06": {"moments_and_shares": "Hirshfeld's and Voronoi's, in our DFT code", "by_charge": {"+1": {"nearest_atoms_Å": {"O": [0.97, 2.18, 2.56], "Te": [2.43]}, "largest_move_of_a_host_atom_Å": 0.25, "the_cell's_moment_μB": 0, "highest_filled_orbital": {"eV": -0.1, "percent_on_the_guest": 0}, "lowest_empty_orbital": {"eV": 4.39, "percent_on_the_guest": 1}}, "-1": {"nearest_atoms_Å": {"O": [1.0, 2.64], "Te": [2.11, 2.45]}, "largest_move_of_a_host_atom_Å": 1.07, "the_cell's_moment_μB": 0, "highest_filled_orbital": {"eV": 1.49, "percent_on_the_guest": 14}, "lowest_empty_orbital": {"eV": 4.38, "percent_on_the_guest": 1}}, "-3": {"is_settled": false, "nearest_atoms_Å": {"Te": [1.68], "O": [2.36, 2.53, 2.53]}, "largest_move_of_a_host_atom_Å": 1.81, "the_cell's_moment_μB": 0, "highest_filled_orbital": {"eV": 1.12, "percent_on_the_guest": 4}, "lowest_empty_orbital": {"eV": 4.33, "percent_on_the_guest": 2}}}}, "DD-RSH-CAM": {"moments_and_shares": "Hirshfeld's and Voronoi's, in our DFT code", "by_charge": {"+1": {"nearest_atoms_Å": {"O": [0.95, 2.18, 2.58], "Te": [2.39]}, "largest_move_of_a_host_atom_Å": 0.27, "the_cell's_moment_μB": 0, "highest_filled_orbital": {"eV": -0.13, "percent_on_the_guest": 0}, "lowest_empty_orbital": {"eV": 5.18, "percent_on_the_guest": 1}}, "-1": {"nearest_atoms_Å": {"O": [0.98, 2.7], "Te": [2.13, 2.41]}, "largest_move_of_a_host_atom_Å": 1.11, "the_cell's_moment_μB": 0, "highest_filled_orbital": {"eV": 1.49, "percent_on_the_guest": 15}, "lowest_empty_orbital": {"eV": 5.16, "percent_on_the_guest": 1}}, "-3": {"is_settled": false, "nearest_atoms_Å": {"Te": [1.68], "O": [2.36, 2.54, 2.56]}, "largest_move_of_a_host_atom_Å": 1.85, "the_cell's_moment_μB": 0, "highest_filled_orbital": {"eV": 1.2, "percent_on_the_guest": 4}, "lowest_empty_orbital": {"eV": 5.12, "percent_on_the_guest": 3}}}}}, "structure": {"host": {"relaxed_in": "r²SCAN", "relaxed_by": "our DFT code", "cell": {"a": 4.844, "c": 7.703}, "sites": [["Te", "4a", 0.0299, 0.0299, 0], ["O", "8b", 0.1388, 0.2619, 0.1841]], "starting_structure": "a measured one from the Crystallography Open Database"}, "defect_in_r²SCAN": {"supercell_vectors_Å": [[-9.689, 0.0, 0.0], [0.0, -9.689, 0.0], [-4.844, -4.844, 7.703]], "the_16_nearest_atoms_from_the_guest_by_charge_Å": {"+1": [["O", 0.69, -0.68, -0.06], ["O", -1.1, -0.21, -1.87], ["Te", 0.11, -1.91, -1.52], ["O", 1.18, 1.19, 1.9], ["O", 1.82, 1.82, -0.83], ["Te", 2.5, 0.83, 0.62], ["Te", -2.61, 0.68, 0.58], ["O", -1.25, 2.27, 1.08], ["O", -1.26, -2.54, 1.08], ["Te", -0.13, -2.04, 2.5], ["O", 1.26, -1.29, -2.86], ["Te", 0.19, 3.13, -1.37], ["O", -1.73, -0.73, 2.99], ["O", 1.74, -3.0, -0.84], ["O", -3.1, 1.78, -0.86], ["Te", -0.12, 2.82, 2.47]], "-1": [["O", -0.52, 0.08, 0.86], ["Te", 1.14, -0.4, -1.72], ["Te", -1.52, 1.84, 0.62], ["O", 1.75, -1.68, 0.96], ["O", -0.6, -1.64, -2.08], ["Te", 1.31, -0.6, 2.45], ["O", -2.44, 1.19, -0.91], ["O", 2.42, 1.32, -1.13], ["Te", -1.44, -2.91, 0.35], ["O", 0.65, 0.68, -3.24], ["O", -2.46, 1.1, 2.09], ["O", 2.91, 0.73, 1.75], ["O", -2.98, -1.54, 0.88], ["O", 0.03, -2.17, 2.89], ["O", 1.79, 3.15, 0.85], ["O", -0.41, 3.06, -2.07]], "-3, not settled": [["Te", -0.35, 1.66, -0.11], ["O", -1.23, 1.17, 1.65], ["O", -2.12, -1.26, 0.57], ["O", 2.39, 0.93, 0.11], ["O", -1.81, 1.43, -1.31], ["O", 0.2, -1.23, -2.41], ["Te", -0.55, -2.66, 0.0], ["Te", 1.82, 0.48, -2.03], ["Te", 2.35, -0.17, 2.04], ["O", 0.77, -1.81, 2.43], ["O", 2.79, -1.53, 0.79], ["Te", -2.72, -0.15, 1.98], ["Te", -3.12, -0.1, -1.9], ["O", -1.79, -3.15, -1.31], ["O", -1.73, -0.85, 3.44], ["O", 0.9, 2.96, 2.46]]}}}, "notes": {"on all the methods": ["Charges from +1 to −3 were calculated, in a supercell of 48 atoms whose images lie 9.7 Å apart. There, at one mean-value k-point, away from Γ, VASP relaxed 54 defect structures with PBEsol, and then, with r²SCAN, the best at each charge that the defect held. A relaxation stops, often at its first step in the second functional, once it is predicted to gain under 4 meV more in the first or 8 meV in the second (16 after its first step), and that gain is counted. One that runs out of steps may have up to 50 meV left. The size correction (after Kumagai and Oba) uses a static permittivity of 19 to 24 by axis. Of the structures in PBEsol, 36 began from random places, at charges of +1, 0 and −1, and three of these came to no usable end. Where PBEsol left other forms near the best there, the lowest few were relaxed in r²SCAN too. Last, three in PBEsol began from the best structure of a nearby charge. That stage, with its finds carried to nearby charges, lowered the first supercell's own state by 0.21 eV at −1. Since the first supercell's size can decide between close structures, two more of them, at a charge of +1, were relaxed in r²SCAN in a larger one too. No clearly lower state came of that. After all that, two more structures were supplied, since other runs of ours suggested a lower state or a further stable charge. At −2 and −3 there were two that we had reached by relaxations, at this charge or others, from a starting structure with the guest in a host atom's place and that atom beside it. Each was relaxed in r²SCAN in the first supercell and, if it was sound there, in the larger one, which decides. At −2 and −3 it gave the only state that the defect holds by itself in r²SCAN. This study's search in PBEsol hadn't reached −2 and −3. Each form that we had reached so was also tried in PBEsol at any nearby charge where it seemed promising, and only the best were supplied.", "Only the nearest neighbours are listed, so longer bonds may be left out.", "Every value leaves out spin–orbit coupling, which in r²SCAN narrows the host's gap by 0.09 eV (3%).", "The host was relaxed with its symmetry kept. On a coarser k-mesh that both codes took, VASP's gap with the supercell's PAW files differs from our DFT code's in HSE06 by +0.014 eV (+0.3%), and in DD-RSH-CAM by −0.061 eV (−1.2%). The conduction-band bottom is set by our DFT code's gap, so depths below it from VASP's cells would change by as much against VASP's own.", "DD-RSH-CAM's share of exact exchange comes from the electronic permittivity in r²SCAN, and wasn't made self-consistent. Fitted to the screening in the random-phase approximation on r²SCAN's bands, its inverse range is 1.34 Å⁻¹.", "The search can still miss a lower structure. In 91 settled defects of a random sample, twelve further random starting structures at each charge that they held lowered the least energy at some Fermi level by over 0.1 eV in 11, in r²SCAN's first supercell. The median of those falls was 0.4 eV (17% of the gap), and the largest 1.9 eV. Counting unstable charges too, 27 of 424 states fell by over 0.1 eV. This record's values include no such further random structures.", "To scale any error here, 0.1 eV is 2.4% of this crystal's gap in HSE06. The tests and other runs of ours that the methods' notes cite mostly used earlier builds of the programs."], "on r²SCAN": ["Aligned by the mean electrostatic potential, HSE06's valence-band top lies 0.56 eV below r²SCAN's, and its conduction-band bottom 0.20 eV above r²SCAN's, whose gap is 3.41 eV with the supercell's settings. Unless it is said below, a deep level stays put while those edges move, so its depth changes by that edge's shift.", "With r²SCAN, VASP also relaxed the states that are stable or nearly so in a larger supercell, of 96 atoms whose images lie 12.4 Å apart, and corrected them likewise. That changed their energies by +0.03 eV at +1, −0.01 eV at 0, +0.04 eV at 0 with the electron trapped, −0.02 eV at −1, −0.25 eV at −2 and −0.39 eV at −3. The results include those changes, while the structures and the relaxation that follows a capture are the first cell's. Any other charge takes the change of the nearest one that was repeated without a trapped carrier. Counting from the valence-band top, the first cell alone gave (+1/−1) at 3.03 eV; (−1/−3) at 3.57 eV. Not all of that is settled. A still larger cell might move (−1/−3) by up to as much again, either way.", "The level (+1/−1) takes more than one electron at once, but there the charge 0 lies 0.06 eV higher with its electron self-trapped (and its self-interaction taken out), so near that a negative U isn't shown.", "At a charge of +1, it has 1 O at 0.97 Å. At a charge of −1, it has 1 O at 1.01 Å, and one O atom has moved 1.1 Å away from it. At a charge of −3, it has 1 Te at 1.70 Å, and one O atom has moved 1.8 Å away from it.", "From H₂ gas at 1000 K and 1 bar, whatever else that would form, H⁺ costs −1.63 eV with the Fermi level at the valence-band top.", "The following capture's numbers are only for information, and aren't settled, since one of its two states is never stable. At a charge of 0 the defect can capture a hole from the valence-band top, which frees 3.07 eV. The atoms then move, by 6.3 amu^½ Å in mass-weighted distance, and give 1.96 eV to phonons, so the emission peaks at 1.10 eV. Of that relaxation, 0.32 eV is the correction for the cell's size, mostly for the ions' polarisation beyond it. The motion and its forces are only those within the cell. By the forces that set off that motion, the phonons' mean energy is 36 meV, and so the Huang–Rhys factor is 55. That makes the band 0.62 eV wide at half its height in the cold, and 0.81 eV at 300 K. The two states' parabolas cross 0.15 eV up, which is the classical barrier to capture without light. Any error in HSE06's gap passes into these energies. This capture is at the level (+1/0), 3.07 eV above the valence-band top and 1.10 eV below the conduction-band bottom. That isn't among the levels above, since the state at a charge of 0 misses being stable by 0.06 eV where it comes nearest. In that state the electron traps itself. 49% of its orbital is on one Te, with 23% in all on two O nearby. The Te's 4 bonds to O, of 1.87 to 2.12 Å, lengthen by between 0.01 and 0.65 Å. Another bond of 2.46 Å, between one O and one Te, shortens by 0.37 Å.", "The study stops at a charge of −3, though the defect may have room for more electrons. So a level may be missing, and the formation energy too high where the Fermi level is high.", "A charge more negative than −1 would be unusual for this defect, and isn't counted. Its last electrons may be trapped on the host's atoms beside it. H is bonded at −1 as it is at +1, so it isn't a hydride there, and the two electrons are on the host. Whether a charge more negative than −1 is stable isn't known, since that turns on an energy that this method can't give.", "These numbers aren't settled, and are only for information. With the Fermi level at the valence-band top, the formation energy came out at 8.71 eV at a charge of −2 and 11.20 eV at −3. Counted from the valence-band top, the runs put the level (−1/−3) at 3.38 eV.", "With the Fermi level at the valence-band top, the formation energy is 1.50 eV at a charge of 0. By these runs that charge is never stable.", "H₂ and O₂ are taken as no richer than at 1000 K and 1 bar, and all else is at 0 K. With the Fermi level less than 1.57 eV above the valence-band top its energy is below zero, so it would form until it had pushed the Fermi level back.", "HSE06 often makes so wide a gap too narrow, by a few tenths of an eV or, in the widest, by over 2 eV, so levels may lie further from one edge or both than is given, and one just inside the true gap may be missed. The edges' error also passes into the formation energies of charged states, and of those with a shallow or localised carrier.", "The chemical potentials rest on energies at 0 K in r²SCAN, by our DFT code, of the elements, the host and any competing phases, each relaxed within its symmetry and searched for lower magnetic states in small cells. Those phases were picked from lists of known and predicted crystals by earlier calculations and learned potentials' estimates, so one may have been missed. Unmeasured cells that seem to be only the host with a little of the guest weren't counted.", "The potentials depend on a compound that is made of molecules, and is counted as a solid at 0 K. If it's a gas in a real growth, the defect's cost could differ by an eV or more.", "Between the charges +1 and −1 this H's Bader charge changes by only 0.09 e, so the carriers that make that difference probably lie mostly on the host's atoms."], "on HSE06": ["Our DFT code then relaxed the perfect cell and seven of the defect's structures in HSE06, on the same lattice. The perfect cell's atoms moved by up to 0.02 Å, which gained 0.09 eV, and the defect's structures were given the same moves beforehand. The valence-band top and the gap of 4.20 eV are HSE06's by our DFT code for the crystal's own cell, whose atoms were relaxed likewise, but on a k-mesh and with its symmetry kept. That widened the gap by 0.03 eV.", "The study in r²SCAN has these doubts. A charge more negative than −1 would be unusual for this defect, and isn't counted. Its last electrons may be trapped on the host's atoms beside it. H is bonded at −1 as it is at +1, so it isn't a hydride there, and the two electrons are on the host. Whether a charge more negative than −1 is stable isn't known, since that turns on an energy that this method can't give. The hybrid started only from what was supplied, and from that study's structures, so a level beside a charge of −3 isn't settled here either.", "At each structure's end our DFT code searched for a lower electronic state, with the net spin free. The atoms were held in that search, so it can miss a state that is lower only once they have moved. For the states that count it found none more than 0.03 eV lower.", "Last, this hybrid relaxed the defect straight from each supplied structure. At −2 and −3 that gave the state that counts, whose gain on relaxing is from there.", "With r²SCAN, VASP also relaxed the states that are stable or nearly so in a larger supercell, of 96 atoms whose images lie 12.4 Å apart, and corrected them likewise. That changed their energies by +0.03 eV at +1, +0.04 eV at 0, −0.02 eV at −1, −0.25 eV at −2 and −0.39 eV at −3. HSE06 wasn't run in that cell, and its energies at those charges are given the same changes. A still larger cell might move a level by up to as much again, either way. Any other charge takes the change of the nearest one that was repeated without a trapped carrier. Where its own electron is spread and not trapped, that state takes the change of the one without it.", "As the Fermi level rises through the gap, the defect's charge seems to go from +1 to −1, then −3. (+1/−1) lies 2.94 eV above the valence-band top and 1.26 eV below the conduction-band bottom. It takes more than one electron at once (negative U), and there the charge 0 lies 0.48 eV higher. (−1/−3) isn't settled, and came out 3.35 eV above the valence-band top and 0.84 eV below the conduction-band bottom. It takes more than one electron at once (negative U), and there the charge −2 lies 1.04 eV higher.", "Counting from the valence-band top, the study from r²SCAN's energies, in HSE06's gap of 4.17 eV on r²SCAN's structure, has (+1/−1) at 3.01 eV; (−1/−3) at 3.38 eV. Not all of that study's levels are settled.", "At a charge of +1, it has 1 O at 0.97 Å. At a charge of −1, it has 1 O at 1.00 Å, and one O atom has moved 1.1 Å away from it. At a charge of −3, it has 1 Te at 1.68 Å, and one O atom has moved 1.8 Å away from it.", "The defect's own relaxation in HSE06 gained 0.02 eV at +1, 0.03 eV at 0, 0.02 eV at −1, 0.02 eV at −2 and 0.03 eV at −3.", "From H₂ gas at 1000 K and 1 bar, whatever else that would form, H⁺ costs −1.59 eV with the Fermi level at the valence-band top.", "The following capture's numbers are only for information, and aren't settled, since one of its two states isn't counted as stable. At a charge of −1 the defect can capture a hole from the valence-band top, which frees 2.46 eV. The atoms then move, by 5.0 amu^½ Å in mass-weighted distance, and give 1.19 eV to phonons, so the emission peaks at 1.27 eV. Of that relaxation, 0.30 eV is the correction for the cell's size, mostly for the ions' polarisation beyond it. The motion and its forces are only those within the cell. Any error in HSE06's gap passes into these energies. So this capture's relaxation probably includes a step from one well to another, which one pair of parabolas doesn't describe, and no phonon energy, Huang–Rhys factor, barrier or width is given. This capture is at the level (0/−1), 2.46 eV above the valence-band top and 1.74 eV below the conduction-band bottom. That isn't among the levels above, since the state at a charge of 0 misses being stable by 0.48 eV where it comes nearest. In that state, with one unpaired electron and 64% of the atoms' spin on one Te, it has 1 O at 0.97 Å, and 2 O atoms have moved 0.6 to 0.7 Å off their sites.", "The study stops at a charge of −3, though the defect may have room for more electrons. So a level may be missing where the Fermi level is high.", "HSE06 often makes so wide a gap too narrow, by a few tenths of an eV or, in the widest, by over 2 eV, so levels may lie further from one edge or both than is given, and one just inside the true gap may be missed."], "on DD-RSH-CAM": ["Our DFT code then relaxed the perfect cell and seven of the defect's structures in DD-RSH-CAM, on the same lattice. The perfect cell's atoms moved by up to 0.05 Å, which gained 0.74 eV, and the defect's structures were given the same moves beforehand. The valence-band top and the gap of 4.97 eV are DD-RSH-CAM's by our DFT code for the crystal's own cell, whose atoms were relaxed likewise, but on a k-mesh and with its symmetry kept. That widened the gap by 0.08 eV. DD-RSH-CAM's share of exact exchange falls from 100% at short range to 20% at long range, which is the inverse of the crystal's electronic permittivity, and is half way between at 0.4 Å.", "The study in r²SCAN has these doubts. A charge more negative than −1 would be unusual for this defect, and isn't counted. Its last electrons may be trapped on the host's atoms beside it. H is bonded at −1 as it is at +1, so it isn't a hydride there, and the two electrons are on the host. Whether a charge more negative than −1 is stable isn't known, since that turns on an energy that this method can't give. The hybrid started only from what was supplied, and from that study's structures, so a level beside a charge of −3 isn't settled here either.", "At each structure's end our DFT code searched for a lower electronic state, with the net spin free. The atoms were held in that search, so it can miss a state that is lower only once they have moved. For the states that count it found none more than 0.03 eV lower.", "Last, this hybrid relaxed the defect straight from each supplied structure. At −2 and −3 that gave the state that counts, whose gain on relaxing is from there.", "With r²SCAN, VASP also relaxed the states that are stable or nearly so in a larger supercell, of 96 atoms whose images lie 12.4 Å apart, and corrected them likewise. That changed their energies by +0.03 eV at +1, +0.04 eV at 0, −0.02 eV at −1, −0.25 eV at −2 and −0.39 eV at −3. DD-RSH-CAM wasn't run in that cell, and its energies at those charges are given the same changes. A still larger cell might move a level by up to as much again, either way. Any other charge takes the change of the nearest one that was repeated without a trapped carrier. Where its own electron is spread and not trapped, that state takes the change of the one without it.", "As the Fermi level rises through the gap, the defect's charge seems to go from +1 to −1, then −3. (+1/−1) lies 3.38 eV above the valence-band top and 1.59 eV below the conduction-band bottom. It takes more than one electron at once (negative U), and there the charge 0 lies 0.53 eV higher. (−1/−3) isn't settled, and came out 3.81 eV above the valence-band top and 1.16 eV below the conduction-band bottom. It takes more than one electron at once (negative U), and there the charge −2 lies 1.09 eV higher.", "Counting from the valence-band top, the study from r²SCAN's energies, in HSE06's gap of 4.2 eV, has (+1/−1) at 3.01 eV; (−1/−3) at 3.38 eV. That puts (+1/−1) 1.16 eV and (−1/−3) 0.79 eV below HSE06's conduction-band bottom. Not all of that study's levels are settled.", "At a charge of +1, it has 1 O at 0.95 Å. At a charge of −1, it has 1 O at 0.98 Å, and one O atom has moved 1.1 Å off its site. At a charge of −3, it has 1 Te at 1.68 Å, and one O atom has moved 1.9 Å away from it.", "The defect's own relaxation in DD-RSH-CAM gained 0.04 eV at +1, 0.05 eV at 0, 0.07 eV at −1, 0.09 eV at −2 and 0.13 eV at −3.", "From H₂ gas at 1000 K and 1 bar, whatever else that would form, H⁺ costs −2.11 eV with the Fermi level at the valence-band top.", "The study stops at a charge of −3, though the defect may have room for more electrons. So a level may be missing where the Fermi level is high.", "In our tests on oxides of Zn, Cd or main-group metals, DD-RSH-CAM's gap was usually wider than the measured one, in nine of them by 0.7 eV on average. So this gap may be too wide, and levels may lie nearer one edge or both than is given."]}, "run_times": ["HSE06 single point, with a search for lower states, in our DFT code, 2 runs (48 to 49 atoms): 433 to 515 s each on 8 vCPUs (Intel Xeon).", "HSE06 relaxation, with a search for lower states, in our DFT code, 7 runs (48 to 49 atoms): 136 to 604 s each on 8 vCPUs (AMD EPYC, Intel Xeon).", "HSE06 band edges of the host in our DFT code (12 atoms): 13 s on 16 vCPUs (AMD EPYC).", "HSE06 relaxation of the host's own cell in our DFT code (12 atoms): 64 s on 8 vCPUs (Intel Xeon).", "HSE06 band edges of the host in our DFT code (12 atoms): 73 s on 8 vCPUs (Intel Xeon).", "DD-RSH-CAM single point, with a search for lower states, in our DFT code (48 atoms): 391 s on 8 vCPUs (Intel Xeon).", "DD-RSH-CAM relaxation, with a search for lower states, in our DFT code, 6 runs (48 to 49 atoms): 313 to 1,040 s each on 8 vCPUs (AMD EPYC, Intel Xeon).", "DD-RSH-CAM band edges of the host in our DFT code (12 atoms): 32 s on 16 vCPUs (AMD EPYC).", "DD-RSH-CAM relaxation of the host's own cell in our DFT code (12 atoms): 380 s on 8 vCPUs (Intel Xeon).", "DD-RSH-CAM band edges of the host in our DFT code (12 atoms): 66 s on 8 vCPUs (AMD EPYC).", "HSE06 relaxation, with a search for lower states, in our DFT code, 2 runs (49 atoms): 14 to 17 s each on one H100.", "HSE06 single point of a reference in our DFT code (2 atoms): 5 s on 8 vCPUs (AMD EPYC).", "DD-RSH-CAM relaxation, with a search for lower states, in our DFT code, 2 runs (49 atoms): 32 to 34 s each on one H100.", "DD-RSH-CAM single point of a reference in our DFT code (2 atoms): 15 s on 8 vCPUs (Intel Xeon).", "r²SCAN single point, with a search for lower states, in our DFT code, 4 runs (48 to 49 atoms): 46 to 69 s each on 8 vCPUs (AMD EPYC 9755, Intel Xeon).", "r²SCAN single point of a reference in our DFT code (2 atoms): 4 s on 8 vCPUs (AMD EPYC)."]}